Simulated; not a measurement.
{"formula": "MnRuGe", "space_group": "P-62m", "property": "relaxed structure and formation energy", "method": {"name": "r²SCAN", "program": "dft", "known_error": "On magnetic metals in our tests, it missed measured formation enthalpies by 0.08 eV per atom and volumes by 2% on average. Its competing phases and elements may have used any of our builds. Put on one zero, their energies agreed within 0.13 meV per atom in nine of ten, but about one magnetic run in fifty ended in another state."}, "notes": ["A learned potential took the relaxation's first steps, and DFT finished it. No distortion of lower symmetry was looked for, except any that an order of spins or orbitals brings, so the crystal may be unstable against one.", "The hull is built from a list of measured and predicted phases of these elements, in the same method. Most of those were relaxed by a learned potential and then loosely by DFT, which in a few left the potential's cell as it was.", "In our tests the cohesive energies of 22 transition metals missed by 0.4 eV per atom on average, and a compound carries its elements' errors in proportion.", "The states at the Fermi level are averaged over about 0.1 eV.", "A label such as Ge1 counts that element's sites, in the structure's order.", "The formation energy is relative to antiferromagnetic δ-Mn (lower in r²SCAN than its usual form), hcp Ru and diamond Ge.", "Our list of phases has no other structure of this formula, so none was compared.", "r²SCAN can give a metal moments that are too large, or that the real one lacks, and can choose the wrong order.", "r²SCAN's large moments on Mn made several metals' volumes over 5% too large in our tests."], "values": {"formation_energy_eV_per_atom": -0.326, "energy_above_hull_meV_per_atom": 0, "cohesive_energy_eV_per_atom": 4.79, "band_gap_eV": 0.0, "states_at_fermi_level_per_eV_per_atom": 0.32, "unenhanced_sommerfeld_coefficient_mJ_per_K2_per_mol_of_atoms": 0.77, "density_g_per_cm3": 8.8, "volume_Å3_per_atom": 14.38, "magnetic_order": "ferromagnetic", "kind_of_order_is_decided_in_this_method": true, "net_moment_μB_per_formula_unit": 4.17, "dimensions_of_bonding": 3, "is_polar": false, "nearest_neighbours_Å": {"Ru–Ge": 2.45, "Mn–Ge": 2.64}, "neighbours": {"Mn": "5 Ge (4 at 2.64 and 1 at 2.68 Å) and 6 Ru (2 at 2.80 and 4 at 2.87 Å)", "Ru": "4 Ge (2 at 2.45 and 2 at 2.52 Å), 6 Mn (2 at 2.80 and 4 at 2.87 Å) and 4 Ru (2 at 3.19 and 2 at 3.21 Å)", "Ge1": "6 Ru at 2.45 Å and 3 Mn at 2.68 Å", "Ge2": "3 Ru at 2.52 Å and 6 Mn at 2.64 Å"}, "shortest_distances_of_other_pairs_Å": {"Mn–Mn": 3.21, "Ge–Ge": 3.21}, "lowest_mixture_of_other_formulas": [{"formula": "Ru2MnGe", "space_group": "Fm-3m", "share_of_atoms": 0.564, "formation_energy_eV_per_atom": -0.352, "structure_is_from": "the Materials Project"}, {"formula": "Mn5Ge3", "space_group": "P6_3/mcm", "share_of_atoms": 0.308, "formation_energy_eV_per_atom": -0.193, "structure_is_from": "the Materials Project"}, {"formula": "Ru2Ge3", "space_group": "Pbcn", "share_of_atoms": 0.128, "formation_energy_eV_per_atom": -0.326, "structure_is_from": "the Materials Project"}], "energy_above_that_mixture_meV_per_atom": -26}, "structure": {"cell": {"a": 6.819, "c": 3.214}, "sites": [["Mn", "3f", 0.3929, 0, 0], ["Ru", "3g", 0.7297, 0, 0.5], ["Ge", "1a", 0, 0, 0], ["Ge", "2d", "1/3", "2/3", 0.5]], "relaxed_in": "r²SCAN", "before_relaxation": {"source": "a calculated one from the Alexandria database", "space_group": "P-62m", "cell": {"a": 6.859, "c": 3.198}, "sites": [["Mn", "3f", 0.3947, 0, 0], ["Ru", "3g", 0.7281, 0, 0.5], ["Ge", "1a", 0, 0, 0], ["Ge", "2d", "1/3", "2/3", 0.5]]}}, "run_times": {"relaxation_and_ground_state": ["The learned potential PET-OMat, first guess at the structure, which DFT may not use (9 atoms): 12 s on 4 vCPUs (AMD EPYC).", "r²SCAN single point, 10 runs (spin-polarised): from 14 s (9 atoms, 112 k-points) to 48 s (9 atoms, 960 k-points) on 4 vCPUs (AMD EPYC), summing to 4.2 min.", "r²SCAN single point, 9 runs (spin-polarised): from 15 s (18 atoms, 198 k-points, light settings) to 71 s (36 atoms, 256 k-points) on 16 vCPUs (AMD EPYC), summing to 4.3 min.", "r²SCAN relaxation, 4 runs (spin-polarised): from 19 s (9 atoms, 432 k-points, 5 steps) to 2.2 min (36 atoms, 108 k-points, 6 steps) on 16 vCPUs (AMD EPYC), summing to 4.0 min.", "r²SCAN single point with band energies (9 atoms, 1,024 k-points, bands at 162 k-points, spin-polarised): 34 s on 16 vCPUs (AMD EPYC).", "Together these used 2.6 vCPU-hours."]}}